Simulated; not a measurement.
{"formula": "TiBiSb", "space_group": "Ima2", "property": "Mössbauer parameters", "of": {"nucleus": "121Sb"}, "method": {"name": "r²SCAN", "program": "dft", "known_error": "In our tests its isomer shifts missed 16 measured ones by 0.5 mm/s on average, and its quadrupole couplings missed 83 measured ones of various elements, three of them Sb's, by 10% in the median."}, "notes": ["The parameters are for atoms at rest. Velocities are for the γ ray of 37.13 keV. The coupling is eQVzz, for the ground level's tabulated quadrupole moment Q of −543 mb (Stone, IAEA, INDC(NDS)-0833, 2021).", "The isomer shift is against InSb, from the density at the nucleus by a straight line that is fitted to the measured shifts of 16 sites. In our tests that line put InSb itself at +0.47 mm/s, and not at zero. How well it ranks similar crystals hasn't been tested.", "Spin–orbit coupling is left out, which can move the gradients at and beside Bi and Sb. In our tests it moved some heavy elements' by next to nothing, and Bi's in Bi₂Se₃ by over half."], "values": {"sites": {"Sb": {"isomer_shift_mm_per_s": -0.51, "quadrupole_coupling_mm_per_s": 7.5, "Vzz_1e21_V_per_m2": -17.1, "asymmetry": 0.54, "Vzz_axis": "at 35° to its shortest bond (to Ti)"}}}, "structure": {"cell": {"a": 5.864, "b": 6.854, "c": 6.849}, "sites": [["Ti", "4a", 0, 0, 0], ["Bi", "4b", 0.25, 0.1512, 0.3502], ["Sb", "4b", 0.25, 0.6579, 0.1588]], "relaxed_in": "r²SCAN", "starting_structure": "a calculated one from the Open Quantum Materials Database"}, "ground_state": {"method": "r²SCAN", "program": "dft", "energy_above_hull_meV_per_atom": 102, "magnetic_order": "none"}, "notes_on_the_results": {"notes": ["By Löwdin's projections, Sb's valence shell holds 1.71 s and 3.50 p electrons, of which the p orbital along the axis of Vzz holds 1.29 electrons, and the two across it 1.10 each on average. These counts move charge from anions to cations, so they compare only between sites with like neighbours, and to about 0.03 electron. In our tests an imbalance of under 0.2 electron followed the gradient poorly. In a few test crystals an s electron was worth about −19 mm/s of shift, and a p electron +1.", "The remaining notes are on the crystal's structure and ground state.", "Spin–orbit coupling takes the ground state's density of states at the Fermi level from 0.27 to 0.34 per eV per atom."]}, "run_times": {"this_property": ["r²SCAN single point with electric field gradients (6 atoms, 2,916 k-points): 20 s on 16 vCPUs (AMD EPYC).", "r²SCAN single point with electric field gradients (6 atoms, 11×11×11 k-mesh): 38 s on 4 vCPUs (AMD EPYC).", "r²SCAN single point (6 atoms, 9×9×9 k-mesh): 35 s on 4 vCPUs (AMD EPYC).", "Together these used 10 vCPU-minutes."]}}